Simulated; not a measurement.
{"formula": "LiLaSiO4", "space_group": "P2_1/c", "property": "band gap", "method": {"name": "HSE06, without phonons or spin–orbit coupling, but for the values that name the coupling", "program": "dft"}, "structure": {"cell": {"a": 5.602, "b": 6.43, "c": 11.29, "beta": 112.73}, "sites": [["Li", "4e", 0.0702, 0.1301, 0.4248], ["La", "4e", 0.4393, 0.6193, 0.6485], ["Si", "4e", 0.0858, 0.6533, 0.3558], ["O", "4e", 0.1651, 0.6629, 0.9641], ["O", "4e", 0.2046, 0.0625, 0.938], ["O", "4e", 0.2261, 0.143, 0.2234], ["O", "4e", 0.2272, 0.6621, 0.2528]], "relaxed_in": "r²SCAN", "starting_structure": "a guess, made by putting other elements into another crystal's structure, and relaxing or resizing it with learned potentials"}, "values": {"band_gap_eV": 6.37, "gap_type": "direct", "valence_top_at": "Γ", "conduction_bottom_at": "Γ", "least_direct_gap_eV": 6.37, "band_gap_with_spin_orbit_eV": 6.37}, "ground_state": {"method": "r²SCAN", "program": "dft", "energy_above_hull_meV_per_atom": 22, "band_gap_eV": 5.17, "magnetic_order": "none"}, "notes_on_the_results": {"notes": ["Spin–orbit coupling doesn't change the gap in r²SCAN on this structure, and so is taken not to change HSE06's."], "on_the_method": {"known_error": "In our tests on 19 crystals other than halides to which it gave over 6 eV, HSE06 missed the measured gap, mostly an edge of absorption, by 0.65 eV on average, and was usually too narrow."}}, "run_times": {"this_property": ["HSE06 single point with band energies (28 atoms, 18 k-points, bands at 6 k-points): 22 s on 16 vCPUs (AMD EPYC).", "r²SCAN+SOC single point with band energies (28 atoms, 24 k-points, with a search for the band edges over many further k-points): 24 s on 16 vCPUs (AMD EPYC).", "Together these used 12 vCPU-minutes.", "Of these, the runs added for a study of the band edges with spin–orbit coupling (methods run: r²SCAN+SOC) used 6.4 vCPU-minutes.", "A calculation may also rest on runs that weren't added for it."]}}